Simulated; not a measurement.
{"material": "amorphous Al₆₄Si₃₆ oxide", "family": "amorphous high-κ oxides", "design": {"base": "Al", "second": "Si", "second_percent": 36, "third": null, "third_percent": 0, "fourth": null, "fourth_percent": 0, "nitrogen": 0}, "nominal_atomic_percent": {"Al": 23.88, "O": 62.69, "Si": 13.43}, "method": "One cell of this glass, which learned potentials quenched from the melt and DFT then relaxed. One cell's values scatter about the glass's. Springs kept the hot anions from pairing. So fast a quench leaves more disorder than a real glass has, and the composition may really crystallise or unmix. VASP then calculated the cells in r²SCAN+rVV10 at one k-point, without spin. A learned potential proposes how the ions follow a strain or a field, and directions in which it slides are pinned. That can leave one cell's modulus a fifth too high. The moduli are Voigt's averages, an upper bound. Neighbours are counted within 1.32 times the cation's usual distance to its three nearest anions, and their means are over the cations. The mean bond length averages each kind of bond's median. The formation energy is from the elements' crystals and molecules, with no correction. The electrons' responses are plain r²SCAN's. The spectrum is of independent electrons on a finer mesh, with the empty bands raised by HSE06's shift. Tauc's line is fitted where α is 30,000 to 200,000 per cm, and no gap is given where it ends well below the cells' lowest transitions. The index is at 633 nm, from ε∞ in a finite field, with that spectrum's dispersion.", "check_against_measurements": {"summary": "Against measurements on dense films and bulk glasses of oxides and oxynitrides, this method's mean error, and its root-mean-square error in a change, were: density 1% low and 5% (45 cases); Young's modulus 18% low and 21% (29 cases); index 1% high and 3% (34 cases); dielectric constant κ 3% low and 37% (76 cases); Tauc gap 13% low and 23% (31 cases, and 1 with no value). Over amorphous materials of all sorts, they were 1% high and 2% for 50 bond lengths, and 1% high and 13% for 53 coordination numbers. No formation energy or thermal conductivity was compared.", "properties": {"density": {"bar": "met", "least_change_taken_as_resolved": "12%"}, "Young's modulus": {"bar": "missed, with an error in a change of 21% (23% among films), against a bar of 11% and 64% for predicting no change", "least_change_taken_as_resolved": "26%"}, "refractive index": {"bar": "missed, with an error in a change of 4.1% among films, against a bar of 3.5% and 19% for predicting no change", "least_change_taken_as_resolved": "7%"}, "dielectric constant κ": {"bar": "missed, with an error in a change of 37% (45% among films), against a bar of 15% and 90% for predicting no change", "least_change_taken_as_resolved": "57%"}, "Tauc gap": {"bar": "missed, with an error in a change of 23%, against a bar of 9% and 39% for predicting no change", "least_change_taken_as_resolved": "26%"}, "mean bond length": {"bar": "missed, with an error in a change of 2.7% among films, against a bar of 2% and 22% for predicting no change", "least_change_taken_as_resolved": "4%"}, "mean coordination number": {"bar": "missed, with an error in a change of 13% (15% among films), against a bar of 10% and 69% for predicting no change", "least_change_taken_as_resolved": "17%"}}}, "atoms_in_the_cell": {"Al": 24, "O": 62, "Si": 13}, "density_g_per_cm3": 2.864, "youngs_modulus_gpa": 119.481, "mean_coordination": 4.297, "mean_bond_length_angstrom": 1.748, "formation_energy_ev_per_atom": -3.1, "static_dielectric_constant": 6.977, "refractive_index": 1.61, "tauc_gap_ev": 5.964, "bulk_modulus_gpa": 89.214, "shear_modulus_gpa": 46.79, "electronic_dielectric_constant": 2.559, "hse06_gap_between_levels_at_gamma_ev": 5.667, "failures": [], "structure_from_the_learned_potential": {"cubic_cell_side_angstrom": 10.523, "positions_angstrom": {"Al": [[5.066, 0.255, 2.759], [7.962, 7.282, 8.959], [10.5, 6.026, 3.708], [8.741, 1.448, 3.718], [5.477, 1.44, 7.893], [3.011, 8.036, 1.006], [9.858, 5.957, 6.683], [1.887, 10.205, 2.821], [5.789, 6.46, 0.372], [4.776, 5.294, 4.236], [9.444, 10.031, 8.73], [2.006, 9.44, 9.472], [6.712, 9.625, 7.385], [8.379, 7.602, 2.049], [5.295, 3.116, 0.144], [1.158, 8.598, 6.877], [7.659, 4.536, 0.659], [2.948, 2.028, 1.366], [7.77, 7.075, 5.5], [8.422, 1.75, 6.77], [0.421, 3.418, 1.857], [3.121, 5.07, 1.591], [10.347, 5.711, 0.623], [0.529, 7.148, 9.111]], "O": [[10.455, 2.841, 9.121], [6.351, 7.421, 9.599], [2.165, 3.461, 7.991], [7.362, 8.821, 5.847], [3.575, 9.414, 10.492], [0.74, 5.341, 9.412], [7.825, 2.889, 3.732], [0.348, 8.979, 8.694], [5.386, 1.907, 3.141], [2.634, 8.528, 2.748], [5.716, 10.099, 1.251], [8.358, 6.676, 7.292], [3.32, 0.531, 2.327], [6.82, 2.986, 1.275], [5.814, 4.787, 0.067], [2.659, 8.876, 7.891], [0.441, 4.292, 3.683], [2.312, 3.189, 5.382], [6.262, 6.205, 5.51], [1.113, 0.314, 4.177], [4.224, 6.858, 7.194], [9.477, 6.961, 9.981], [2.739, 8.479, 5.582], [5.858, 4.546, 3.135], [0.658, 6.973, 7.294], [0.028, 9.561, 6.058], [1.428, 6.778, 4.253], [4.418, 4.618, 5.814], [9.479, 0.876, 7.772], [1.221, 2.243, 0.641], [3.736, 3.586, 0.965], [10.426, 4.397, 7.034], [9.659, 1.301, 2.233], [4.314, 1.489, 0.128], [6.013, 5.113, 7.934], [1.883, 2.643, 2.773], [9.345, 6.287, 5.019], [5.593, 0.013, 9.009], [7.609, 7.871, 3.658], [1.716, 0.622, 9.317], [4.204, 6.938, 4.039], [8.081, 4.546, 9.451], [9.581, 1.498, 5.31], [4.013, 1.834, 7.102], [5.075, 9.332, 6.843], [8.803, 9.217, 1.447], [7.37, 6.321, 1.3], [9.911, 6.682, 2.185], [9.791, 0.505, 10.289], [0.843, 9.97, 1.462], [1.737, 7.769, 10.337], [4.032, 6.589, 1.085], [6.047, 2.756, 8.99], [8.025, 9.061, 8.495], [1.476, 1.203, 6.629], [6.871, 0.835, 6.937], [1.37, 5.045, 1.365], [7.789, 3.322, 7.087], [9.457, 4.233, 1.165], [5.451, 9.592, 3.968], [7.855, 0.005, 3.832], [3.165, 4.742, 3.38]], "Si": [[7.064, 3.966, 8.356], [0.552, 1.564, 9.842], [9.821, 10.441, 1.363], [5.233, 5.678, 6.678], [4.893, 10.47, 10.464], [2.785, 7.594, 4.151], [1.997, 3.742, 3.954], [6.991, 9.291, 4.285], [6.458, 3.073, 2.916], [0.696, 4.056, 8.375], [2.565, 2.416, 6.792], [0.413, 0.536, 5.604], [3.854, 8.38, 6.876]]}}, "structure_relaxed_by_dft": {"cubic_cell_side_angstrom": 10.515, "positions_angstrom": {"Al": [[5.06, 0.256, 2.761], [7.954, 7.281, 8.96], [10.483, 6.014, 3.704], [8.739, 1.46, 3.718], [5.479, 1.442, 7.884], [3.011, 8.026, 1.002], [9.843, 5.95, 6.68], [1.887, 10.199, 2.818], [5.779, 6.452, 0.374], [4.772, 5.295, 4.226], [9.436, 10.026, 8.724], [2.01, 9.432, 9.462], [6.706, 9.62, 7.389], [8.373, 7.598, 2.048], [5.292, 3.109, 0.145], [1.151, 8.598, 6.875], [7.654, 4.53, 0.665], [2.941, 2.025, 1.356], [7.766, 7.072, 5.493], [8.421, 1.756, 6.761], [0.412, 3.405, 1.857], [3.118, 5.064, 1.588], [10.341, 5.708, 0.626], [0.528, 7.151, 9.102]], "O": [[10.442, 2.844, 9.116], [6.336, 7.411, 9.586], [2.171, 3.454, 7.996], [7.36, 8.818, 5.852], [3.58, 9.401, 10.482], [0.73, 5.344, 9.404], [7.816, 2.897, 3.741], [0.348, 8.979, 8.684], [5.381, 1.903, 3.153], [2.627, 8.52, 2.738], [5.724, 10.097, 1.254], [8.347, 6.673, 7.292], [3.319, 0.529, 2.317], [6.818, 2.971, 1.275], [5.816, 4.78, 0.074], [2.655, 8.866, 7.887], [0.434, 4.28, 3.675], [2.302, 3.186, 5.384], [6.252, 6.206, 5.506], [1.111, 0.313, 4.172], [4.202, 6.841, 7.184], [9.469, 6.96, 9.975], [2.729, 8.472, 5.574], [5.847, 4.546, 3.12], [0.652, 6.968, 7.286], [0.015, 9.549, 6.048], [1.421, 6.768, 4.242], [4.413, 4.608, 5.798], [9.475, 0.88, 7.766], [1.222, 2.24, 0.638], [3.738, 3.579, 0.967], [10.428, 4.392, 7.02], [9.652, 1.314, 2.228], [4.313, 1.484, 0.122], [5.997, 5.1, 7.928], [1.888, 2.635, 2.77], [9.33, 6.275, 5.016], [5.602, 0.011, 8.995], [7.613, 7.87, 3.659], [1.726, 0.623, 9.308], [4.199, 6.936, 4.033], [8.079, 4.55, 9.448], [9.577, 1.507, 5.308], [4.018, 1.827, 7.087], [5.074, 9.314, 6.84], [8.791, 9.213, 1.449], [7.363, 6.32, 1.301], [9.902, 6.678, 2.182], [9.785, 0.506, 10.276], [0.843, 9.967, 1.46], [1.736, 7.767, 10.325], [4.029, 6.58, 1.083], [6.05, 2.748, 8.987], [8.017, 9.059, 8.498], [1.475, 1.194, 6.631], [6.869, 0.838, 6.924], [1.368, 5.036, 1.358], [7.793, 3.329, 7.082], [9.444, 4.232, 1.169], [5.449, 9.584, 3.967], [7.861, 0.012, 3.84], [3.162, 4.738, 3.376]], "Si": [[7.061, 3.965, 8.353], [0.556, 1.563, 9.827], [9.811, 10.438, 1.36], [5.224, 5.668, 6.67], [4.896, 10.456, 10.452], [2.777, 7.588, 4.141], [1.996, 3.734, 3.952], [6.991, 9.288, 4.289], [6.45, 3.071, 2.916], [0.698, 4.057, 8.37], [2.565, 2.409, 6.792], [0.409, 0.536, 5.6], [3.845, 8.369, 6.868]]}}, "run_times": ["melt and quench on the learned potential PET-MAD-S 1.6 (with VASP's single points, to correct its pressure), 6 runs (99 to 102 atoms): 2,758 to 7,194 s each on 4 vCPUs (AMD EPYC, Intel Xeon).", "r²SCAN+rVV10 relaxation in VASP, 6 runs (99 to 102 atoms): 201 to 359 s each on 16 vCPUs (AMD EPYC, Intel Xeon).", "r²SCAN response to a field in VASP, 4 runs (99 to 102 atoms): 758 to 1,826 s each on 16 vCPUs (AMD EPYC).", "r²SCAN+rVV10 force constants in VASP, 4 runs (99 to 102 atoms): 426 to 543 s each on 16 vCPUs (AMD EPYC).", "r²SCAN+rVV10 elastic constants in VASP, 6 runs (99 to 102 atoms): 780 to 1,011 s each on 16 vCPUs (AMD EPYC).", "HSE06 levels in VASP, 4 runs (99 to 102 atoms): 121 to 138 s each on 16 vCPUs (AMD EPYC).", "r²SCAN optical spectrum in VASP, 4 runs (99 to 102 atoms): 314 to 677 s each on 16 vCPUs (AMD EPYC, Intel Xeon)."]}